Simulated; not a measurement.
{"material": "amorphous SiO₂/largely crystalline HfO₂ with an oxide layer of 50% Mo and 50% Ti", "family": "dipole layers between amorphous silica and largely crystalline hafnia", "design": {"dopant": "Mo", "codopant": "Ti", "share": 50}, "added_cations_1e14_per_cm2": {"Mo": 3.63, "Ti": 3.63}, "method": "Learned potentials made this structure. NEP89 quenched the two films, and PET-MAD relaxed them, and then, with every mass set to 25 u, melted the middle of the stack at 5000 K, held it at 3200 K for 4.5 ps, cooled it to 1400 K in 9 ps and then to 100 K, and relaxed it. r²SCAN at 500 eV (PAW, Γ point, dipole correction) then relaxed it for up to 12 steps, towards 0.12 eV/Å. Atoms tagged 0 stayed where the potentials put them, and those tagged 2 moved as one body. The undoped stacks' and crystalline oxides' values were calculated beforehand in the DFT code, with the same PAW files. A threshold shift is the vacuum step of a blank, which is the same stack with a layer of HfO₂, less this stack's.", "check_against_measurements": "This method missed its check: for six elements, differences between mean shifts were 0.32 V off, where 0.25 was allowed and predicting no change gives 0.44. That supports a large change's direction, and not its size. The other quantities are unchecked. No measured shift was compared for Mo. Measured with Ti alone, in other stacks: about +0.25 V for 1 nm of its oxide (Maeng et al., Applied Physics Letters 96, 082905, 2010).", "limits": "There is no silicon channel, gate metal or fixed charge, and the layer was put at the interface by hand. The potentials have no explicit long-range electrostatics. PET-MAD's energies favour large dipoles more than r²SCAN's do, so it probably exaggerates differences between layers. The slab's free faces can set its gap. The melt's height is fixed by an assumed volume for each oxide, which the added thickness mostly repeats.", "note": "This is one small glass. Its step scatters from glass to glass by 0.6 to 1.2 V, depending on the layer, so only the mean of many is a prediction. A state's shares are as the DFT code divides it among the atoms, and another division would give other shares.", "zero_of_the_shifts": "The blank only adds HfO₂ to HfO₂, which should shift nothing, yet its vacuum step lies 0.26 ± 0.05 V from that of the stack with no layer, for an unknown cause. So the zero of these shifts is unsure by about that much, and those from the blank were mostly more negative than the measured ones.", "threshold_shift_of_all_cells_V": {"mean": -0.268, "standard_error": 0.067, "cells": 127, "mean_from_the_stack_with_no_layer": -0.002}, "r2SCAN": {"vacuum_step_hafnia_less_silica_eV": -2.796, "slab_gap_eV": 2.241, "highest_filled_state_shares": {"Si": 0.04, "O": 0.95, "Hf": 0.0, "Ti": 0.0, "Mo": 0.01}, "lowest_empty_state_shares": {"Si": 0.01, "O": 0.38, "Hf": 0.0, "Ti": 0.07, "Mo": 0.54}, "threshold_shift_V": 1.191, "largest_force_left_eV_per_angstrom": 0.223, "dopants": {"Mo": {"effective_coordination_number": 3.9, "oxygen_bond_angstrom": 1.777, "share_of_its_oxygens_on_Si": 0.35, "share_of_its_oxygens_on_Hf": 0.24}, "Ti": {"effective_coordination_number": 3.95, "oxygen_bond_angstrom": 1.848, "share_of_its_oxygens_on_Si": 0.56, "share_of_its_oxygens_on_Hf": 0.33}}, "Si_O_Si_bridges": 40, "oxygens_on_one_Si": 17, "O_O_bonds": 0}, "structure_from_the_learned_potentials": {"cell_angstrom": [10.5, 10.5, 30.0], "elements": "Si Si O O Si O O Si O Si Si Si O O O O Si Si O O O O Si O O O O O Si O Si O O O O O Si O Si O Si O O O O O O O O O Si O Si Si Si Si O Si O O O O O Si Si O O O O O O Si O Hf O Hf O O O O O O O O O Hf O Hf Hf O O O O O O Hf Hf O Hf Hf O O O O O O Hf Hf O Hf Hf Hf O O Hf O Hf O O Hf O Hf O O Hf Hf O Hf O O O O O O Hf O O O O Hf O Hf O O Ti O O O Mo O O O Ti O O O O O O Mo Mo Ti O O O O Ti Mo O O O O", "tags": "0110000100011010001011010101101001010110101110000001011100011110110101012221211111212112122112121111211222211121222122222222121122211122112211111111111111111111111111111111", "positions_angstrom": [[4.136, 7.156, 6.382], [7.292, 10.304, 11.702], [6.84, 6.214, 12.696], [8.192, 3.64, 8.701], [0.783, 10.255, 6.034], [3.46, 0.611, 9.067], [5.888, 6.121, 8.601], [1.847, 5.677, 11.297], [10.328, 5.417, 7.979], [1.398, 2.364, 6.528], [1.23, 7.497, 5.954], [9.753, 8.672, 16.453], [8.492, 9.782, 10.779], [1.045, 3.868, 6.104], [2.532, 2.694, 9.996], [9.166, 0.664, 8.9], [3.33, 0.616, 7.459], [4.938, 7.411, 8.998], [7.87, 2.864, 14.467], [4.761, 0.127, 6.92], [5.781, 2.256, 13.018], [2.382, 4.348, 14.512], [5.347, 4.935, 7.579], [3.622, 1.285, 11.735], [4.253, 4.158, 8.488], [0.033, 8.995, 19.39], [7.31, 9.97, 7.136], [9.131, 5.689, 13.418], [9.514, 8.535, 10.774], [4.71, 5.647, 6.263], [8.622, 3.623, 10.283], [0.608, 2.029, 7.909], [0.932, 1.259, 5.399], [1.012, 0.744, 10.225], [3.703, 7.352, 7.941], [3.244, 5.015, 10.844], [5.804, 9.42, 7.204], [5.098, 3.125, 10.634], [5.025, 8.15, 15.957], [8.168, 1.87, 6.754], [10.47, 1.568, 9.326], [9.794, 10.191, 6.631], [7.939, 0.739, 12.884], [6.181, 0.726, 10.943], [2.023, 6.872, 12.36], [0.265, 6.257, 5.51], [1.03, 7.616, 7.583], [5.348, 8.243, 6.136], [2.071, 10.156, 7.053], [5.714, 8.797, 8.708], [7.937, 3.423, 7.127], [10.013, 2.828, 10.238], [8.584, 0.428, 7.378], [2.634, 1.021, 10.4], [3.746, 3.737, 9.963], [8.33, 6.025, 12.02], [6.418, 3.913, 6.95], [10.377, 4.962, 6.417], [2.784, 7.264, 5.526], [4.804, 7.365, 10.614], [8.758, 7.524, 11.761], [8.662, 5.194, 10.696], [7.864, 3.063, 11.648], [0.256, 6.779, 8.748], [5.125, 1.815, 11.583], [1.747, 9.811, 13.559], [2.973, 2.084, 6.83], [9.639, 7.81, 9.32], [0.846, 8.879, 5.183], [5.95, 7.535, 14.743], [8.918, 4.305, 6.172], [7.41, 2.267, 13.005], [3.497, 0.281, 24.753], [10.116, 7.279, 23.289], [5.983, 2.03, 22.989], [6.799, 5.559, 20.857], [5.98, 5.528, 22.996], [5.368, 2.23, 19.222], [10.373, 3.947, 15.015], [7.836, 9.875, 19.61], [5.289, 3.858, 21.196], [2.567, 7.462, 20.748], [0.731, 9.027, 22.997], [2.562, 3.505, 20.523], [0.729, 5.53, 23.002], [9.508, 7.072, 19.258], [5.579, 8.877, 19.158], [2.204, 2.03, 24.381], [1.416, 1.902, 20.897], [8.745, 3.778, 24.758], [8.706, 2.034, 22.793], [3.464, 8.369, 15.629], [5.28, 7.262, 21.163], [3.459, 2.036, 22.797], [5.834, 0.293, 21.293], [10.116, 3.779, 23.286], [9.365, 3.651, 19.511], [2.647, 8.314, 18.219], [6.704, 5.849, 17.455], [6.561, 2.114, 20.726], [5.981, 9.028, 22.994], [7.792, 5.698, 15.779], [5.561, 5.496, 19.195], [3.457, 9.027, 22.8], [3.494, 3.779, 24.755], [8.703, 5.528, 22.801], [2.202, 5.528, 24.386], [1.364, 9.042, 20.873], [4.898, 5.087, 15.642], [6.59, 8.944, 20.892], [2.202, 9.028, 24.384], [9.591, 0.322, 19.204], [8.745, 0.282, 24.748], [8.744, 7.279, 24.759], [7.451, 9.027, 24.382], [8.274, 1.858, 19.592], [10.119, 0.279, 23.28], [6.304, 3.778, 24.807], [3.454, 5.528, 22.799], [7.453, 2.03, 24.378], [3.494, 7.278, 24.754], [4.869, 0.28, 23.283], [6.306, 0.281, 24.807], [1.054, 3.777, 24.813], [1.574, 5.533, 20.726], [7.451, 5.528, 24.384], [10.208, 7.381, 17.362], [4.172, 3.804, 19.356], [1.056, 0.28, 24.807], [1.054, 7.281, 24.817], [6.303, 7.28, 24.81], [3.423, 3.475, 17.405], [2.384, 0.213, 20.592], [8.988, 9.866, 17.334], [4.866, 3.779, 23.282], [8.705, 9.025, 22.799], [2.455, 6.035, 16.719], [0.075, 7.146, 21.149], [0.731, 2.031, 22.994], [4.866, 7.277, 23.283], [0.329, 2.001, 19.197], [4.082, 7.334, 19.279], [10.35, 0.316, 21.188], [0.076, 3.74, 21.197], [1.959, 7.966, 16.594], [0.895, 4.663, 12.197], [7.642, 7.676, 17.874], [6.518, 9.036, 12.326], [3.282, 4.655, 16.032], [8.784, 8.225, 15.204], [3.054, 5.579, 19.31], [5.062, 7.1, 17.261], [5.397, 7.656, 12.324], [0.203, 5.394, 19.266], [0.811, 6.585, 14.906], [3.941, 8.35, 12.971], [9.153, 3.148, 17.344], [7.858, 7.28, 20.628], [7.819, 3.862, 20.886], [2.157, 8.822, 12.278], [0.509, 5.136, 14.01], [7.021, 9.373, 17.869], [0.729, 9.239, 16.082], [7.265, 1.19, 16.805], [6.516, 3.769, 17.108], [2.779, 9.734, 10.912], [7.74, 6.884, 14.519], [7.749, 2.753, 16.353], [1.149, 6.26, 9.973], [0.427, 8.798, 11.452], [8.168, 5.364, 18.895], [5.836, 9.454, 16.491]]}, "structure_after_r2SCAN": {"cell_angstrom": [10.5, 10.5, 30.0], "elements": "Si Si O O Si O O Si O Si Si Si O O O O Si Si O O O O Si O O O O O Si O Si O O O O O Si O Si O Si O O O O O O O O O Si O Si Si Si Si O Si O O O O O Si Si O O O O O O Si O Hf O Hf O O O O O O O O O Hf O Hf Hf O O O O O O Hf Hf O Hf Hf O O O O O O Hf Hf O Hf Hf Hf O O Hf O Hf O O Hf O Hf O O Hf Hf O Hf O O O O O O Hf O O O O Hf O Hf O O Ti O O O Mo O O O Ti O O O O O O Mo Mo Ti O O O O Ti Mo O O O O", "tags": "0110000100011010001011010101101001010110101110000001011100011110110101012221211111212112122112121111211222211121222122222222121122211122112211111111111111111111111111111111", "positions_angstrom": [[4.136, 7.156, 6.382], [7.149, 10.152, 11.634], [6.775, 6.05, 12.576], [8.192, 3.64, 8.701], [0.783, 10.255, 6.034], [3.46, 0.611, 9.067], [5.888, 6.121, 8.601], [1.82, 5.654, 11.298], [10.328, 5.417, 7.979], [1.398, 2.364, 6.528], [1.23, 7.497, 5.954], [9.296, 7.911, 16.512], [8.278, 9.573, 10.654], [1.045, 3.868, 6.104], [2.504, 2.696, 9.975], [9.166, 0.664, 8.9], [3.33, 0.616, 7.459], [4.938, 7.411, 8.998], [7.877, 2.765, 14.271], [4.761, 0.127, 6.92], [5.759, 2.144, 12.955], [2.217, 3.897, 14.413], [5.347, 4.935, 7.579], [3.535, 1.277, 11.741], [4.253, 4.158, 8.488], [-0.53, 8.1, 19.383], [7.31, 9.97, 7.136], [8.988, 5.387, 13.395], [9.422, 8.45, 10.766], [4.71, 5.647, 6.263], [8.633, 3.582, 10.247], [0.608, 2.029, 7.909], [0.932, 1.259, 5.399], [0.996, 0.723, 10.217], [3.703, 7.352, 7.941], [3.232, 4.993, 10.883], [5.804, 9.42, 7.204], [5.055, 3.065, 10.62], [4.663, 7.54, 15.885], [8.168, 1.87, 6.754], [10.472, 1.558, 9.312], [9.794, 10.191, 6.631], [7.892, 0.609, 12.73], [6.031, 0.583, 10.903], [1.889, 6.84, 12.384], [0.265, 6.257, 5.51], [1.03, 7.616, 7.583], [5.348, 8.243, 6.136], [2.071, 10.156, 7.053], [5.714, 8.797, 8.708], [7.937, 3.423, 7.127], [10.032, 2.812, 10.237], [8.584, 0.428, 7.378], [2.601, 1.021, 10.376], [3.726, 3.728, 9.953], [8.303, 5.942, 11.992], [6.418, 3.913, 6.95], [10.377, 4.962, 6.417], [2.784, 7.264, 5.526], [4.733, 7.345, 10.608], [8.842, 7.416, 11.858], [8.706, 5.144, 10.68], [7.803, 2.966, 11.522], [0.256, 6.779, 8.748], [5.053, 1.739, 11.543], [1.64, 9.775, 13.567], [2.973, 2.084, 6.83], [9.579, 7.725, 9.322], [0.846, 8.879, 5.183], [5.556, 6.981, 14.614], [8.918, 4.305, 6.172], [7.383, 2.139, 12.858], [2.872, -0.636, 24.723], [9.492, 6.362, 23.26], [5.358, 1.112, 22.96], [6.221, 4.635, 20.751], [5.356, 4.612, 22.967], [4.784, 1.327, 19.145], [10.252, 3.45, 14.778], [7.26, 8.97, 19.661], [4.685, 2.963, 21.132], [1.993, 6.584, 20.668], [0.107, 8.11, 22.967], [1.973, 2.574, 20.461], [0.104, 4.613, 22.973], [8.953, 6.178, 19.212], [5.019, 7.965, 19.198], [1.579, 1.113, 24.352], [0.814, 1.001, 20.888], [8.12, 2.861, 24.728], [8.081, 1.118, 22.764], [3.097, 7.783, 15.574], [4.687, 6.324, 21.132], [2.834, 1.119, 22.768], [5.254, -0.613, 21.275], [9.492, 2.862, 23.257], [8.805, 2.758, 19.445], [2.199, 7.534, 18.174], [6.185, 4.94, 17.338], [5.968, 1.206, 20.64], [5.357, 8.111, 22.964], [7.375, 5.037, 15.722], [4.969, 4.61, 19.05], [2.832, 8.11, 22.771], [2.87, 2.862, 24.726], [8.078, 4.611, 22.771], [1.578, 4.611, 24.356], [0.776, 8.139, 20.869], [4.676, 4.323, 15.804], [6.021, 8.015, 20.928], [1.578, 8.11, 24.355], [9.0, -0.566, 19.195], [8.12, -0.635, 24.718], [8.119, 6.362, 24.73], [6.827, 8.11, 24.352], [7.662, 0.984, 19.433], [9.495, -0.638, 23.251], [5.679, 2.861, 24.778], [2.829, 4.611, 22.77], [6.829, 1.113, 24.348], [2.869, 6.361, 24.725], [4.245, -0.637, 23.253], [5.682, -0.636, 24.778], [0.429, 2.86, 24.784], [0.993, 4.633, 20.707], [6.827, 4.611, 24.355], [9.67, 6.557, 17.341], [3.58, 2.902, 19.294], [0.432, -0.637, 24.778], [0.429, 6.364, 24.787], [5.679, 6.362, 24.78], [2.91, 2.694, 17.303], [1.788, -0.683, 20.618], [8.411, 9.004, 17.4], [4.241, 2.862, 23.252], [8.081, 8.108, 22.77], [2.263, 5.356, 16.756], [-0.494, 6.249, 21.148], [0.107, 1.114, 22.964], [4.242, 6.36, 23.254], [-0.253, 1.078, 19.19], [3.509, 6.426, 19.209], [9.74, -0.587, 21.183], [-0.516, 2.838, 21.174], [1.602, 7.29, 16.492], [0.87, 4.552, 12.128], [7.175, 6.72, 17.947], [6.421, 8.906, 12.356], [2.986, 3.955, 16.005], [8.384, 7.58, 15.196], [2.48, 4.675, 19.324], [4.732, 6.453, 17.141], [5.252, 7.561, 12.348], [-0.349, 4.519, 19.251], [0.682, 6.092, 14.971], [3.825, 8.319, 12.968], [9.011, 2.619, 17.304], [7.279, 6.366, 20.632], [7.221, 2.926, 20.85], [2.03, 8.803, 12.26], [0.317, 4.764, 13.906], [6.46, 8.355, 17.971], [0.268, 8.524, 16.19], [7.548, 0.622, 16.034], [6.331, 2.867, 16.984], [2.726, 9.708, 10.932], [7.354, 6.283, 14.501], [7.752, 2.278, 16.086], [1.156, 6.262, 9.973], [0.326, 8.855, 11.404], [7.589, 4.46, 18.917], [5.481, 8.816, 16.505]]}, "run_times": ["melt and quench of 2 cells with the learned potential PET-MAD, 64 runs (172 atoms): 2,129 to 6,232 s each on 4 vCPUs (AMD EPYC, Intel Xeon).", "r²SCAN relaxation, 128 runs (172 atoms): 163 to 1,168 s each on 16 vCPUs (AMD EPYC, Intel Xeon).", "HSE06 single point, 4 runs (172 atoms): 788 to 1,011 s each on 16 vCPUs (AMD EPYC)."]}